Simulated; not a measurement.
{"material": "amorphous Sb₂₃Se₅₁S₂₆", "nominal_atomic_percent": {"S": 26.0, "Sb": 23.0, "Se": 51.0}, "how_its_cells_were_made": "A learned potential (a NEP) cooled 6 melts of about 100 atoms (starting temperature 1200 K) at 0.7 K/ps, under 0.3 GPa, and another, PET-MAD, annealed them. VASP, in r²SCAN+rVV10 without spin, then relaxed each glass's atoms and volume at 0 K. The melts were cooled under a load, which was chosen to bring six trial glasses near their measured densities. So fast a quench leaves more disorder than a real glass has, and the composition may really crystallise or unmix.", "cell": "Number 1 of 6. One cell's values scatter about the glass's.", "atoms_in_the_cell": {"S": 25, "Sb": 22, "Se": 49}, "structure": {"method": "A learned potential's quench, last relaxed in r²SCAN+rVV10 by our DFT code.", "cubic_cell_side_angstrom": 14.255, "positions_angstrom": {"S": [[7.96, 7.31, 12.32], [3.75, 4.65, 2.55], [6.4, 2.44, 4.28], [2.25, 10.05, 2.33], [3.0, 9.08, 11.52], [3.36, 0.12, 7.99], [2.34, 5.13, 6.66], [5.79, 9.37, 0.3], [8.88, 14.1, 5.27], [0.23, 0.28, 14.12], [2.93, 2.97, 13.45], [10.49, 2.39, 13.17], [4.79, 11.82, 5.87], [9.41, 8.64, 0.83], [3.36, 8.08, 4.64], [8.15, 0.67, 8.96], [13.82, 3.49, 12.39], [9.78, 6.63, 5.29], [6.67, 6.92, 6.99], [9.31, 13.53, 11.95], [5.18, 3.08, 8.9], [3.21, 11.0, 6.87], [5.46, 13.03, 11.67], [11.2, 12.29, 9.29], [6.64, 5.15, 6.1]], "Sb": [[11.68, 12.96, 11.66], [0.45, 5.68, 5.09], [7.28, 7.4, 0.55], [8.13, 11.64, 8.0], [8.93, 3.84, 11.94], [4.47, 2.76, 1.13], [5.68, 10.18, 2.64], [3.07, 7.52, 0.73], [9.23, 9.36, 3.14], [12.89, 13.4, 7.86], [3.14, 1.88, 9.69], [8.55, 11.94, 13.68], [6.99, 0.08, 3.7], [3.99, 6.94, 10.89], [10.43, 1.33, 9.69], [0.69, 2.72, 0.21], [3.14, 7.43, 7.01], [8.99, 8.53, 9.72], [2.84, 12.38, 9.32], [1.51, 9.78, 4.88], [8.4, 1.76, 6.78], [3.08, 3.03, 4.37]], "Se": [[6.41, 2.21, 12.2], [3.08, 1.1, 2.56], [10.54, 4.49, 2.15], [1.27, 13.88, 11.04], [12.98, 12.43, 4.08], [9.82, 6.15, 12.79], [5.79, 1.58, 6.26], [12.04, 3.94, 13.65], [4.39, 0.78, 11.99], [7.35, 10.46, 10.23], [4.6, 6.19, 13.3], [7.91, 11.57, 2.57], [1.59, 8.71, 13.17], [5.36, 3.94, 10.93], [0.38, 6.0, 9.46], [11.08, 2.5, 3.33], [14.04, 0.8, 9.6], [1.15, 5.75, 1.35], [4.12, 12.72, 0.82], [6.99, 8.06, 3.55], [10.89, 11.98, 0.64], [11.39, 11.48, 5.54], [1.92, 5.38, 11.11], [13.8, 0.18, 1.97], [12.22, 9.16, 5.52], [8.29, 1.04, 1.62], [6.51, 10.46, 6.3], [0.54, 11.29, 8.65], [14.07, 10.8, 10.87], [12.51, 9.18, 10.08], [6.99, 14.08, 0.08], [13.31, 6.67, 0.63], [0.67, 8.31, 6.98], [7.32, 6.58, 9.11], [12.05, 6.25, 2.59], [11.44, 10.67, 12.97], [8.6, 4.9, 4.79], [12.67, 4.65, 6.4], [11.48, 0.72, 1.84], [10.07, 3.91, 9.64], [4.06, 11.79, 12.8], [1.92, 11.98, 1.35], [0.74, 12.35, 5.25], [0.51, 3.18, 4.28], [9.37, 9.47, 7.28], [11.48, 1.46, 7.36], [12.99, 7.02, 10.84], [11.1, 6.24, 7.08], [13.49, 9.09, 3.61]]}}, "density": {"method": "The volume that VASP's r²SCAN+rVV10 gave after the learned potential's quench.", "known_error": "It was about 4% under the measured density in 32 chalcogenide glasses and films.", "g_per_cm3": 4.21}, "thermal_conductivity": {"method": "Calculated by the harmonic theory of Allen and Feldman, in r²SCAN+rVV10 without spin, by our plane-wave PAW DFT code. That relaxed the cell's atoms again at its volume, to 0.003 eV/Å, and found its force constants by perturbation theory, at 300 eV and Γ. They were interpolated to 4×4×4 wavevectors, with the long-ranged forces of the Born charges. A mode's diffusivity sums its couplings to the others by the heat flux, and we gave that sum's delta function a Gaussian's standard deviation of 0.4 meV, which is four spacings of the lower half of the modes. The modes have Bose–Einstein statistics, and the structure is frozen at every temperature. Anharmonicity, the long free paths of sound waves, any electrons' heat and a film's interfaces are left out.", "known_error": "It usually reads low, and it failed its check on changes. For about 35 chalcogenide glasses and films at room temperature, it gave a median of about 0.75 of the measured value, and 0.6 to 1.15 for eight in ten. Most bulk selenides read about 0.7, as did Ge₂Sb₂Te₅, the best-measured film, while one laboratory's films and two Te-rich glasses mostly read high. It followed the changes among bulk Ge–Ga–Se glasses, but among like tellurides it did worse than assuming none. Other temperatures are unchecked, and many such glasses soften or crystallise below 600 K.", "cautions": ["Some of these results are doubtful; see the notes after them."], "at_300_k_w_per_m_k": 0.136, "along_x_y_and_z_at_300_k_w_per_m_k": [0.141, 0.136, 0.132], "by_temperature_w_per_m_k": {"100 K": 0.125, "150 K": 0.132, "200 K": 0.134, "250 K": 0.136, "300 K": 0.136, "400 K": 0.137, "500 K": 0.138, "600 K": 0.138}, "notes_on_the_results": {"cautions": ["In this cell, some interpolated modes away from Γ are imaginary, and are left out."]}}, "run_times": ["r²SCAN+rVV10 relaxation, perturbation theory with a field and Allen–Feldman sums in our DFT code (96 atoms): 1,000 s on 16 vCPUs (AMD EPYC)."]}